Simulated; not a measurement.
{"series": "Si in place of Mo at the grain boundaries of MoSi2 (C11b)", "what_changes": "the boundary", "about": "These values are gathered from the members' own records, and the series may have further members that aren't given here. A pair of members is compared in the methods that have both. The methods disagree on it if two put it in opposite orders, each by more than any stated margin, and it's otherwise too close to tell if one is within that margin. Signs are counted likewise. A percentage is null where the mean size is within the margin. Agreement between methods doesn't show that they're right.", "quantities": [{"quantity": "segregation energy, in eV: the guest's lowest form at the boundary less its lowest in the bulk, so negative where it's bound", "methods_and_checks": ["r²SCAN relaxations, from a learned potential's search, with the other methods as single points on those structures, scaled to their own lattices. They're at 0 K, with one guest in a small periodic cell. A guest is kept to its named sort of site, in the bulk too, though it may prefer another. In our tests on 6 cases in conducting compounds, twice the area moved the lowest segregation energy by 0.03 eV on average (3% of the mean size, and at most 0.05 eV), and the change in the work of separation by 0.02 eV on average (2% of the mean size, and at most 0.03 eV). Harder searches on other potentials found a form over 0.05 eV lower, in the bulk or at the boundary, in 1 of 20 random cases, and on the faces in 1 of 20. The wider cells were of NiAl, RuAl and TiN, the searches were in those, ZrN and TaN, and neither had a silicide or an antisite. The perfect crystal's energy, from which a segregation energy counts, is corrected to a cell of 432 sites, by a method's own change there, or else by that of r²SCAN (or RPBE, for RPBE+D4). In MoSi2 and WSi2 a defect's energy can converge slowly with the cell's size. So a weak binding's sign may differ at a lower coverage. Too few measurements could be compared to pass or fail our segregation energies in conducting compounds. Against the only one, a loosely measured free energy in NiAl, r²SCAN bound the guest too strongly, by 438% of the measured size."], "members": [{"member": "(103)[010] symmetric tilt boundary", "r²SCAN": -0.86, "PBEsol": -0.89, "RPBE": -0.94}, {"member": "(211) twin boundary", "r²SCAN": -2.23, "PBEsol": -2.05, "RPBE": -2.08}, {"member": "(112)[1-10] symmetric tilt boundary", "r²SCAN": -2.39, "PBEsol": -2.18, "RPBE": -2.21}, {"member": "(114)[1-10] symmetric tilt boundary", "r²SCAN": -2.36, "PBEsol": -2.16, "RPBE": -2.14}], "agreement": {"margin": 0.05, "all methods": {"on_each_member's_sign": {"agree": 4, "disagree": 0}, "on_each_pair's_order": {"agree": 5, "disagree": 0, "too_close_to_tell": 1}}, "PBEsol against r²SCAN": {"on_each_member's_sign": {"agree": 4, "disagree": 0}, "on_each_pair's_order": {"agree": 5, "disagree": 0, "too_close_to_tell": 1}, "mean_difference": 0.14, "mean_absolute_difference_as_percent_of_the_mean_size": 7.9, "mean_absolute_difference_in_changes_between_members_as_percent_of_their_mean_size": 15.7}, "RPBE against r²SCAN": {"on_each_member's_sign": {"agree": 4, "disagree": 0}, "on_each_pair's_order": {"agree": 5, "disagree": 0, "too_close_to_tell": 1}, "mean_difference": 0.117, "mean_absolute_difference_as_percent_of_the_mean_size": 8.0, "mean_absolute_difference_in_changes_between_members_as_percent_of_their_mean_size": 19.7}}}, {"quantity": "change in the ideal work of separation, in eV for each guest, when the boundary is parted into two free faces, with the guest in its lowest form on or just under either face", "methods_and_checks": ["r²SCAN relaxations, from a learned potential's search, with the other methods as single points on those structures, scaled to their own lattices. They're at 0 K, with one guest in a small periodic cell. A guest is kept to its named sort of site, in the bulk too, though it may prefer another. In our tests on 6 cases in conducting compounds, twice the area moved the lowest segregation energy by 0.03 eV on average (3% of the mean size, and at most 0.05 eV), and the change in the work of separation by 0.02 eV on average (2% of the mean size, and at most 0.03 eV). Harder searches on other potentials found a form over 0.05 eV lower, in the bulk or at the boundary, in 1 of 20 random cases, and on the faces in 1 of 20. The wider cells were of NiAl, RuAl and TiN, the searches were in those, ZrN and TaN, and neither had a silicide or an antisite. Too few measurements could be compared to pass or fail our changes to cohesion in conducting compounds. r²SCAN had the right sign for 0 of 2 guests that mechanical tests find to strengthen NiAl's boundaries, or for 2 of 2 with the guest left where the cut finds it. No other compound was checked."], "members": [{"member": "(103)[010] symmetric tilt boundary", "r²SCAN": -3.4, "PBEsol": -3.01, "RPBE": -2.93}, {"member": "(211) twin boundary", "r²SCAN": -2.31, "PBEsol": -2.18, "RPBE": -2.02}, {"member": "(112)[1-10] symmetric tilt boundary", "r²SCAN": -1.91, "PBEsol": -1.87, "RPBE": -1.7}, {"member": "(114)[1-10] symmetric tilt boundary", "note": "In r²SCAN, on the faces, the cell without the guest is magnetic, which may be an artefact. So its faces are metastable, and the value of a guest that disturbs them is unsure by up to about 0.4 eV.", "r²SCAN": -3.55, "PBEsol": -3.49, "RPBE": -3.3}], "agreement": {"margin": 0.05, "all methods": {"on_each_member's_sign": {"agree": 4, "disagree": 0}, "on_each_pair's_order": {"agree": 6, "disagree": 0}}, "PBEsol against r²SCAN": {"on_each_member's_sign": {"agree": 4, "disagree": 0}, "on_each_pair's_order": {"agree": 6, "disagree": 0}, "mean_difference": 0.155, "mean_absolute_difference_as_percent_of_the_mean_size": 5.6, "mean_absolute_difference_in_changes_between_members_as_percent_of_their_mean_size": 18.6}, "RPBE against r²SCAN": {"on_each_member's_sign": {"agree": 4, "disagree": 0}, "on_each_pair's_order": {"agree": 6, "disagree": 0}, "mean_difference": 0.305, "mean_absolute_difference_as_percent_of_the_mean_size": 10.9, "mean_absolute_difference_in_changes_between_members_as_percent_of_their_mean_size": 13.6}}}]}